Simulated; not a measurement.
{"formula": "PdAg4Au4", "space_group": "I4/mmm", "property": "Mössbauer parameters", "of": {"nucleus": "197Au"}, "method": {"name": "r²SCAN", "program": "dft", "known_error": "Those of linear gold(I) were 11 to 38% too small, and those of square-planar gold(III) up to 1.9 mm/s off, most of all where the measured one is near zero."}, "notes": ["Spin–orbit coupling is left out, which can move the gradients at and beside Au. In our tests it moved some heavy elements' by next to nothing, and Bi's in Bi₂Se₃ by over half."], "structure": {"cell": {"a": 8.605, "c": 4.157}, "sites": [["Pd", "2a", 0, 0, 0], ["Ag", "8h", 0.335, 0.335, 0], ["Au", "8i", 0.3301, 0, 0]], "relaxed_in": "r²SCAN", "starting_structure": "a calculated one from the Alexandria database"}, "values": {"sites": {"Au": {"isomer_shift_mm_per_s": null, "quadrupole_splitting_mm_per_s": -0.57, "Vzz_1e21_V_per_m2": -5.25, "asymmetry": 0.42, "Vzz_axis": "at right angles to c (along its bonds to Au and Pd)"}}}, "ground_state": {"method": "r²SCAN", "program": "dft", "energy_above_hull_meV_per_atom": 11, "magnetic_order": "none"}, "notes_on_the_results": {"notes": ["The parameters are for atoms at rest. Velocities are for the γ ray of 77.3 keV. The splitting has the sign of eQVzz, for the ground level's tabulated quadrupole moment Q of +547 mb (Stone, IAEA, INDC(NDS)-0833, 2021).", "At Au the isomer shift comes out as +0.66 mm/s.", "By Löwdin's projections in the DFT code, Au's d orbitals hold 9.79 electrons, and dxy + dx²−y² − (dxz + dyz)/2 − dz² is +0.01, with z along the axis of Vzz. These counts move charge from anions to cations, so they compare only between sites with like neighbours, and to about 0.03 electron. A positive imbalance makes Vzz more positive, but uneven p orbitals, which aren't counted, often outweigh it.", "The isomer shift is against a source in Pt, from the density at the nucleus by a straight line that is fitted to the measured shifts of 12 sites. It misses those by nearly a fifth of their range, so the shift isn't given as a value.", "The remaining notes are on the crystal's structure and ground state.", "Another structure of this formula, one from Alexandria in space group I4/mmm too but with its atoms arranged differently, lies 6 meV per atom below the crystal."]}, "run_times": {"this_property": ["r²SCAN single point with electric field gradients (9 atoms, 2,560 k-points): 55 s on 4 vCPUs (Intel Xeon).", "r²SCAN single point with electric field gradients on a coarser k-mesh as a check (9 atoms, 1,215 k-points): 72 s on 4 vCPUs (Intel Xeon).", "r²SCAN single point (9 atoms, 648 k-points): 22 s on 4 vCPUs (AMD EPYC).", "Together these used 9.9 vCPU-minutes."]}}